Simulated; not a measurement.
{"material": "Pm-3m ZrIr₃(100) on I4/mmm WSi₂(001)", "family": "joints between two conductors", "design": {"substrate": "WSi2", "film": "ZrIr3", "fit": 1}, "method": "One abrupt interface between two stoichiometric slabs in vacuum, at 0 K, with the film strained to the substrate. Indices are on the axes of each space group's standard setting. Each crystal was relaxed beforehand in r²SCAN+rVV10 in VASP. The learned potential PET-MAD ranked its faces and endings, and with D3 chose the arrangement, and but for magnetic metals and some other magnets set the film's thinning and inner displacements and each slab's far face, which DFT holds as they are. r²SCAN+rVV10 in our DFT code (PAW, 480 eV, dipole correction) relaxed up to 6 Å on each side of the interface, and the same atoms of each slab alone, for up to three pairs of endings. The values are those of the pair with the highest work of separation less the cost of its two cuts, which is the potential's less what the bare slabs gain in DFT.", "check_against_measurements": {"summary": "The works were compared with published values for 30 pairs. The 6 pairs of solid elements, whose values rest on estimated surface energies, were 0.27 J/m² off (root mean square), but the 24 of a metal on a carbide, nitride or boride, mostly measured as liquid drops and then raised by 28% (the median by which the solid metals' calculated surface energies exceed their liquids' measured surface tensions), were 1.3 J/m² too high on average, and their differences hardly beat predicting none (1.15 against 1.26 J/m²). The work functions of 41 faces, nearly all of elements, were 0.31 eV off, and 0.11 eV too low on average. Works between other compounds, and the distance, are unchecked. About a fifth of the library was added after this comparison: most of its magnets, ordered alloys and semimetals, every crystal of over 24 atoms, and those with Pr, Nd or a noble gas.", "properties": {"work of separation": {"bar": "missed, with an error in a change of 1.18 J/m², against a bar of 0.45 and 1.44 for predicting no change", "least_change_taken_as_resolved": "1.45 J/m²"}, "contact potential": {"bar": "missed, with an error in a change of 0.41 eV, against a bar of 0.30 and 0.82 for predicting no change", "least_change_taken_as_resolved": "0.45 eV"}}}, "warnings": ["Nothing tests how far the two crystals would react in time, or whether this interface could be grown. Other faces, endings or oxygen contents can give very different values."], "substrate": {"formula": "WSi2", "space_group": "I4/mmm", "lattice_lengths_A": [3.204, 3.204, 7.795], "face": "(001)", "cells_in_the_ending": 1, "outer_planes_before_relaxing": "Si, W at 1.3 Å, Si at 2.6 Å", "on_the_relaxed_bare_face": "each element's outermost atom lies at a depth of 0.0 Å for Si and 1.2 Å for W", "bare_work_function_eV": 4.64}, "film": {"formula": "ZrIr3", "space_group": "Pm-3m", "lattice_lengths_A": [3.943, 3.943, 3.943], "face": "(100)", "cells_in_the_ending": 1, "outer_planes_before_relaxing": "Ir₂, ZrIr at 2.0 Å", "on_the_relaxed_bare_face": "each element's outermost atom lies at a depth of 0.0 Å for Ir and 1.8 Å for Zr", "note": "The lattice lengths are the unstrained crystal's, and the bare levels the strained film's.", "bare_work_function_eV": 5.15}, "fit": "5 cells of ZrIr₃(100) on 8 of WSi₂(001), with [02-1] along [110], in 82.1 Å² and 132 atoms; the film is strained by +2.8% and +2.8% in the plane and −2.1% along its normal", "values": {"work_of_separation_J_per_m2": 5.9, "shortest_distance_across_A": 2.25, "contact_potential_eV": 0.51}, "standard_errors": {}, "definitions": {"work_of_separation_J_per_m2": "The energy to part the interface into two relaxed slabs, with the film still strained.", "shortest_distance_across_A": "The shortest distance between an atom of the substrate and one of the film.", "contact_potential_eV": "The film's work function less the substrate's, on the bare faces that join."}, "search": ["the learned potential PET-MAD, with D3's dispersion, relaxed 32 placings of 2 pairs of endings, and has a work of separation of 5.78 J/m² for this one", "WSi₂ ends, before relaxing and in one cell of its face, in Si, W at 1.3 Å, Si at 2.6 Å", "ZrIr₃ ends, before relaxing and in one cell of its face, in Ir₂, ZrIr at 2.0 Å"], "other_endings": ["in the same DFT with ZrIr₃ ending in ZrIr, Ir₂ at 2.0 Å, which ranks 1.20 J/m² behind: contact potential +0.05 eV and work of separation 4.67 J/m², with a bare work function of 4.68 eV for ZrIr₃ and Ir–Si nearest across (its joined cell's furthest atom, of Si, moved 1.71 Å; less sure, for a rearranged joined cell)"], "bonding": "shortest distance across 2.25 Å (Ir–Si, the film's atom first); contacts within 1.17 times their covalent radii and 0.7 Å of both atoms' shortest: Ir–Si 39.0 per nm² at 2.25–2.65 Å, Ir–W 2.4 per nm² at 3.06 Å", "structure": {"cell_A": [[6.407, 6.407, 0.0], [-6.407, 6.407, 0.0], [0.0, 0.0, 35.84]], "symbols": "Si W Si Si W Si Si W Si Si W Si Si W Si Si W Si Si W Si Si W Si Si W Si Si W Si Si W Si Si W Si Si W Si Si W Si Si W Si Si W Si Si W Si Si W Si Si W Si Si W Si Si W Si Si W Si Si W Si Si W Si Zr Ir Ir Ir Zr Ir Ir Ir Zr Ir Ir Ir Zr Ir Ir Ir Zr Ir Ir Ir Zr Ir Ir Ir Zr Ir Ir Ir Zr Ir Ir Ir Zr Ir Ir Ir Zr Ir Ir Ir Zr Ir Ir Ir Zr Ir Ir Ir Zr Ir Ir Ir Zr Ir Ir Ir Zr Ir Ir Ir", "substrate_atoms": 72, "positions_from_the_learned_potential_A": [[-1.6, 4.8, 7.14], [-3.2, 3.2, 8.41], [-1.6, 4.8, 9.66], [-3.2, 3.2, 10.97], [-1.6, 4.81, 12.26], [-3.2, 3.2, 13.53], [-1.57, 4.76, 14.92], [-3.2, 3.2, 16.03], [-1.45, 5.56, 17.69], [-1.6, 8.01, 7.14], [-3.2, 6.41, 8.41], [-1.6, 8.01, 9.66], [-3.2, 6.41, 10.97], [-1.6, 8.01, 12.26], [-3.2, 6.41, 13.54], [-1.56, 8.03, 14.91], [-3.2, 6.4, 16.03], [-2.31, 8.14, 17.67], [-4.8, 8.01, 7.14], [-6.4, 6.41, 8.41], [-4.8, 8.01, 9.66], [-6.41, 6.41, 10.97], [-4.81, 8.01, 12.26], [-6.41, 6.41, 13.53], [1.58, 1.64, 14.92], [0.0, 0.01, 16.03], [-4.92, 7.24, 17.69], [1.61, 4.8, 7.14], [0.0, 3.2, 8.41], [1.61, 4.8, 9.66], [0.0, 3.2, 10.97], [1.6, 4.81, 12.26], [0.0, 3.2, 13.6], [1.56, 4.78, 14.92], [-0.0, 3.2, 16.3], [2.42, 4.66, 17.73], [1.61, 8.01, 7.14], [0.0, 6.41, 8.41], [1.61, 8.01, 9.66], [0.0, 6.41, 10.97], [1.6, 8.01, 12.26], [0.0, 6.41, 13.54], [1.58, 8.05, 14.92], [0.0, 6.42, 16.03], [1.47, 7.23, 17.71], [-4.8, 4.8, 7.14], [0.0, 9.61, 8.41], [-4.8, 4.8, 9.66], [0.0, 9.61, 10.97], [1.6, 11.21, 12.26], [0.0, 9.61, 13.61], [1.56, 11.19, 14.92], [-0.01, 9.61, 16.26], [-3.99, 4.65, 17.73], [-1.6, 11.21, 7.14], [-3.2, 9.61, 8.41], [-1.6, 11.21, 9.66], [-3.2, 9.61, 10.97], [4.81, 4.81, 12.26], [-3.2, 9.61, 13.53], [-1.58, 11.17, 14.92], [3.2, 3.2, 16.03], [4.97, 5.58, 17.71], [-1.6, 1.6, 7.14], [3.21, 6.41, 8.41], [-1.6, 1.6, 9.66], [3.2, 6.41, 10.97], [4.81, 8.01, 12.26], [3.21, 6.41, 13.54], [-1.56, 1.63, 14.92], [3.21, 6.41, 16.03], [4.07, 8.14, 17.68], [0.02, 9.61, 28.7], [1.31, 7.05, 28.66], [1.95, 8.97, 26.84], [-0.61, 7.69, 26.83], [0.02, 9.61, 24.84], [1.3, 7.05, 24.89], [1.94, 8.97, 22.92], [-0.63, 7.7, 22.93], [0.02, 9.61, 21.0], [1.3, 7.04, 21.02], [1.96, 9.06, 18.95], [-0.51, 7.67, 18.95], [3.87, 8.33, 28.7], [5.15, 5.76, 28.66], [-0.62, 1.28, 26.84], [3.23, 6.41, 26.83], [3.86, 8.33, 24.84], [5.15, 5.77, 24.89], [-0.62, 1.29, 22.93], [3.23, 6.41, 22.94], [3.87, 8.35, 21.06], [5.15, 5.78, 21.02], [-0.51, 1.29, 18.92], [3.23, 6.41, 19.08], [-1.26, 5.77, 28.7], [0.03, 3.2, 28.66], [0.67, 5.13, 26.84], [-1.9, 3.84, 26.83], [-1.26, 5.77, 24.84], [0.02, 3.21, 24.89], [0.66, 5.13, 22.93], [-1.89, 3.85, 22.93], [-1.24, 5.77, 21.05], [0.03, 3.2, 20.94], [0.55, 5.11, 18.92], [-1.88, 3.73, 18.92], [2.59, 4.49, 28.7], [-2.53, 8.33, 28.66], [-1.9, 10.25, 26.84], [1.95, 2.56, 26.83], [2.58, 4.49, 24.84], [-2.54, 8.33, 24.89], [-1.89, 10.26, 22.92], [1.95, 2.56, 22.93], [2.58, 4.47, 21.06], [-2.55, 8.33, 21.02], [-1.91, 10.14, 18.93], [1.94, 2.66, 18.94], [-5.1, 7.05, 28.7], [-3.82, 4.48, 28.66], [-3.18, 6.41, 26.84], [0.67, 11.53, 26.83], [-5.11, 7.05, 24.84], [-3.82, 4.49, 24.89], [-3.18, 6.41, 22.94], [0.67, 11.52, 22.93], [-5.12, 7.04, 21.06], [-3.81, 4.48, 21.02], [-3.18, 6.42, 19.08], [0.56, 11.54, 18.94]], "relaxed_positions_A": [[-1.6, 4.8, 7.14], [-3.2, 3.2, 8.41], [-1.6, 4.8, 9.66], [-3.2, 3.2, 10.97], [-1.6, 4.81, 12.26], [-3.21, 3.21, 13.55], [-1.59, 4.75, 14.93], [-3.19, 3.21, 16.06], [-1.46, 5.56, 17.73], [-1.6, 8.01, 7.14], [-3.2, 6.41, 8.41], [-1.6, 8.01, 9.66], [-3.2, 6.41, 10.97], [-1.6, 8.01, 12.26], [-3.2, 6.41, 13.55], [-1.54, 8.02, 14.93], [-3.2, 6.4, 16.06], [-2.36, 8.17, 17.76], [-4.8, 8.01, 7.14], [-6.4, 6.41, 8.41], [-4.8, 8.01, 9.66], [-6.41, 6.41, 10.97], [-4.81, 8.01, 12.26], [-6.41, 6.4, 13.55], [1.59, 1.65, 14.92], [-0.0, 0.01, 16.06], [-4.92, 7.26, 17.72], [1.61, 4.8, 7.14], [0.0, 3.2, 8.41], [1.61, 4.8, 9.66], [0.0, 3.2, 10.97], [1.6, 4.81, 12.26], [0.0, 3.2, 13.59], [1.55, 4.79, 14.93], [0.0, 3.2, 16.37], [2.4, 4.67, 17.75], [1.61, 8.01, 7.14], [0.0, 6.41, 8.41], [1.61, 8.01, 9.66], [0.0, 6.41, 10.97], [1.6, 8.01, 12.26], [0.0, 6.41, 13.55], [1.6, 8.07, 14.93], [0.01, 6.4, 16.06], [1.45, 7.21, 17.78], [-4.8, 4.8, 7.14], [0.0, 9.61, 8.41], [-4.8, 4.8, 9.66], [0.0, 9.61, 10.97], [1.6, 11.21, 12.26], [0.0, 9.61, 13.6], [1.54, 11.2, 14.93], [-0.0, 9.61, 16.29], [-3.99, 4.63, 17.79], [-1.6, 11.21, 7.14], [-3.2, 9.61, 8.41], [-1.6, 11.21, 9.66], [-3.2, 9.61, 10.97], [4.81, 4.81, 12.26], [-3.2, 9.61, 13.55], [-1.59, 11.15, 14.93], [3.19, 3.19, 16.06], [4.99, 5.6, 17.78], [-1.6, 1.6, 7.14], [3.21, 6.41, 8.41], [-1.6, 1.6, 9.66], [3.2, 6.41, 10.97], [4.81, 8.01, 12.26], [3.2, 6.41, 13.55], [-1.55, 1.61, 14.92], [3.21, 6.4, 16.07], [4.08, 8.13, 17.71], [0.02, 9.61, 28.74], [1.3, 7.04, 28.7], [1.94, 8.97, 26.87], [-0.62, 7.68, 26.87], [0.01, 9.61, 24.88], [1.3, 7.05, 24.92], [1.93, 8.96, 22.97], [-0.63, 7.69, 22.97], [0.02, 9.61, 21.05], [1.3, 7.05, 21.06], [1.96, 9.03, 19.0], [-0.55, 7.67, 19.0], [3.86, 8.33, 28.74], [5.15, 5.76, 28.7], [-0.62, 1.28, 26.87], [3.23, 6.4, 26.87], [3.86, 8.33, 24.88], [5.14, 5.77, 24.92], [-0.63, 1.28, 22.97], [3.22, 6.41, 22.98], [3.87, 8.35, 21.11], [5.14, 5.76, 21.06], [-0.5, 1.29, 18.96], [3.22, 6.41, 19.13], [-1.26, 5.77, 28.74], [0.02, 3.2, 28.7], [0.66, 5.12, 26.87], [-1.9, 3.84, 26.87], [-1.27, 5.77, 24.88], [0.02, 3.2, 24.92], [0.66, 5.13, 22.97], [-1.91, 3.85, 22.97], [-1.24, 5.76, 21.11], [0.02, 3.2, 21.0], [0.54, 5.11, 18.95], [-1.89, 3.72, 18.95], [2.58, 4.48, 28.74], [-2.54, 8.32, 28.7], [-1.9, 10.25, 26.87], [1.94, 2.56, 26.87], [2.58, 4.49, 24.88], [-2.54, 8.33, 24.92], [-1.9, 10.26, 22.97], [1.94, 2.56, 22.97], [2.57, 4.46, 21.11], [-2.54, 8.33, 21.06], [-1.92, 10.17, 18.99], [1.93, 2.67, 18.96], [-5.11, 7.05, 28.74], [-3.82, 4.48, 28.7], [-3.18, 6.41, 26.87], [0.66, 11.53, 26.87], [-5.11, 7.05, 24.88], [-3.83, 4.48, 24.92], [-3.19, 6.41, 22.98], [0.66, 11.52, 22.97], [-5.13, 7.05, 21.11], [-3.83, 4.49, 21.06], [-3.19, 6.41, 19.12], [0.59, 11.54, 19.0]], "largest_force_eV_per_A": 0.024}, "run_times": ["structure search with the learned potential PET-MAD and D3 (132 atoms): 187 s on 16 vCPUs (AMD EPYC).", "r²SCAN+rVV10 relaxation of a slab in our DFT code, 5 runs (60 to 132 atoms): 61 to 434 s each on 16 vCPUs (AMD EPYC, Intel Xeon).", "r²SCAN+rVV10 single point of a slab in our DFT code, 5 runs (60 to 132 atoms): 46 to 268 s each on 16 vCPUs (AMD EPYC, Intel Xeon)."]}